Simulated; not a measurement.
{"formula": "Ba10In2N3", "space_group": "C2/m", "property": "relaxed structure and formation energy", "method": {"name": "r²SCAN+rVV10", "program": "dft"}, "notes": ["A learned potential took the relaxation's first steps, and DFT finished it. No distortion of lower symmetry was looked for, except any that an order of spins or orbitals brings, so the crystal may be unstable against one.", "The hull is built from a list of measured and predicted phases of these elements, in the same method. Most of those were relaxed by a learned potential and then loosely by DFT, which in a few left the potential's cell as it was.", "The states at the Fermi level are averaged over about 0.1 eV.", "A label such as Ba1 counts that element's sites, in the structure's order.", "The formation energy is relative to bcc Ba, fcc In and N₂ molecules.", "Our list of phases has no other structure of this formula, so none was compared.", "r²SCAN+rVV10 can give a metal moments that are too large, or that the real one lacks, and can choose the wrong order."], "caution": "Some of these results are doubtful; see the notes after them.", "values": {"formation_energy_eV_per_atom": -0.527, "energy_above_hull_meV_per_atom": 38, "cohesive_energy_eV_per_atom": 3.32, "band_gap_eV": 0.0, "states_at_fermi_level_per_eV_per_atom": 0.35, "unenhanced_sommerfeld_coefficient_mJ_per_K2_per_mol_of_atoms": 0.83, "density_g_per_cm3": 5.15, "volume_Å3_per_atom": 35.34, "magnetic_order": "ferromagnetic", "kind_of_order_is_decided_in_this_method": false, "net_moment_μB_per_formula_unit": 1.07, "dimensions_of_bonding": 3, "is_polar": false, "nearest_neighbours_Å": {"Ba–N": 2.62, "Ba–In": 3.69}, "neighbours": {"Ba1": "2 N at 2.84 Å (180° apart), 8 Ba at 3.62 to 3.99 Å and 4 In (2 at 4.04 and 2 at 4.05 Å)", "Ba2": "2 N at 2.78 Å (99° apart), 1 Ba at 3.60 Å and 2 In at 3.88 Å", "Ba3": "3 N at 2.85 Å [BaN₃, flat, with angles of 95 and 132°]", "Ba4": "2 N at 2.78 and 3.03 Å (167° apart), 8 Ba at 3.68 to 4.03 Å and 3 In (1 at 3.69 and 2 at 4.01 Å)", "Ba5": "1 N at 2.63 Å, 6 Ba (2 at 3.77, 2 at 3.84 and 2 at 3.92 Å) and 3 In (1 at 3.80 and 2 at 4.00 Å)", "Ba6": "2 N at 2.63 Å (91° apart), 7 Ba at 3.68 to 3.99 Å and 1 In at 4.11 Å", "Ba7": "2 N at 2.62 and 2.82 Å (128° apart), 8 Ba at 3.62 to 4.01 Å and 2 In at 3.76 and 3.82 Å", "Ba8": "1 N at 2.65 Å, 4 Ba at 3.68 to 3.94 Å and 3 In (1 at 3.81, 1 at 3.86 and 1 at 3.97 Å)", "In1": "11 Ba at 3.69 to 4.04 Å", "In2": "12 Ba at 3.80 to 4.11 Å [cuboctahedron]", "N1 and N2": "6 Ba at 2.63 to 3.03 Å [NBa₆ octahedron, uneven bonds, angles 80 to 97°]", "N3": "6 Ba at 2.62 to 2.84 Å [NBa₆ octahedron, angles 83 to 105°]"}, "lowest_mixture_of_other_formulas": [{"formula": "Ba6In2N", "space_group": "Fm-3m", "share_of_atoms": 0.6, "formation_energy_eV_per_atom": -0.517, "structure_is_from": "Alexandria"}, {"formula": "Ba2N", "space_group": "R-3m", "share_of_atoms": 0.4, "formation_energy_eV_per_atom": -0.637, "structure_is_from": "the Materials Project"}], "energy_above_that_mixture_meV_per_atom": 38}, "structure": {"cell": {"a": 25.662, "b": 7.975, "c": 11.191, "beta": 112.2}, "sites": [["Ba", "4e", 0.25, 0.25, 0], ["Ba", "4h", 0, 0.226, 0.5], ["Ba", "4i", 0.0247, 0, 0.1847], ["Ba", "4i", 0.1386, 0, 0.7498], ["Ba", "4i", 0.2318, 0, 0.267], ["Ba", "4i", 0.4788, 0, 0.8234], ["Ba", "8j", 0.1133, 0.261, 0.0232], ["Ba", "8j", 0.1493, 0.236, 0.477], ["In", "4i", 0.2756, 0, 0.7127], ["In", "4i", 0.3798, 0, 0.266], ["N", "4g", 0, 0.2639, 0], ["N", "4i", 0.0741, 0, 0.4599], ["N", "4i", 0.1743, 0, 0.0169]], "relaxed_in": "r²SCAN+rVV10", "before_relaxation": {"source": "a calculated one from the Alexandria database", "space_group": "C2/m", "cell": {"a": 26.2, "b": 8.112, "c": 11.401, "beta": 111.74}, "sites": [["Ba", "4e", 0.25, 0.25, 0], ["Ba", "4h", 0, 0.2268, 0.5], ["Ba", "4i", 0.0222, 0, 0.1843], ["Ba", "4i", 0.1373, 0, 0.7567], ["Ba", "4i", 0.2334, 0, 0.2685], ["Ba", "4i", 0.483, 0, 0.8257], ["Ba", "8j", 0.1142, 0.2591, 0.0331], ["Ba", "8j", 0.1472, 0.2351, 0.475], ["In", "4i", 0.2718, 0, 0.711], ["In", "4i", 0.3802, 0, 0.2601], ["N", "4g", 0, 0.2618, 0], ["N", "4i", 0.0714, 0, 0.4568], ["N", "4i", 0.1747, 0, 0.019]]}}, "notes_on_the_results": {"notes": ["Through its 1 to 3 N, each Ba shares an edge with 0 to 1 Ba, and corners with 5 to 13 Ba (Ba–N–Ba 80 to 179°). That count leaves out In.", "The magnetic order is undecided, since the lowest states are too close to rank with confidence."], "on_the_method": {"known_error": "On compounds with a large volume per atom in our tests, it missed measured formation enthalpies by 0.06 eV per atom and volumes by 1.7% on average. Its competing phases and elements may have used any of our builds. Put on one zero, their energies agreed within 0.13 meV per atom in nine of ten, but about one magnetic run in fifty ended in another state."}}, "run_times": {"relaxation_and_ground_state": ["The learned potential PET-MAD, first guess at the structure, which DFT may not use (30 atoms): 14 s on 4 vCPUs (AMD EPYC).", "r²SCAN+rVV10 single point, 20 runs: from 23 s (30 atoms, 48 k-points, light settings) to 8.4 min (120 atoms, 18 k-points, spin-polarised, light settings) on 16 vCPUs, summing to 56 min.", "r²SCAN+rVV10 relaxation, 5 runs (spin-polarised): from 3.8 min (30 atoms, 120 k-points, 2 steps) to 8.5 min (60 atoms, 60 k-points, 2 steps) on 16 vCPUs (Intel Xeon), summing to 30 min.", "r²SCAN+rVV10 single point with band energies (30 atoms, 120 k-points, bands at 104 k-points, spin-polarised): 6.1 min on 16 vCPUs (Intel Xeon).", "Together these used 24 vCPU-hours."]}}